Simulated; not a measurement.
{"formula": "VOBr", "space_group": "Pmmn", "property": "band gap and magnetic moments under pressure", "method": {"name": "r²SCAN+U+rVV10 (U = 1 eV on V), from cells of slightly less and more volume with the shape and atoms relaxed, at 0 K", "program": "dft", "known_error": "In our tests of r²SCAN on nine mostly stiff crystals without moments, the gap's dE/d ln V was on average 1.0 eV from the measured one and its dE/dP 7 meV per GPa, though a soft crystal's error per GPa can be many times that, and those tests say nothing of a magnet's slopes."}, "notes": ["Its molecules, chains or layers are only weakly bound to one another, so the modulus, and any slope per GPa, is rough.", "The remaining notes are on the crystal's structure and ground state.", "In our tests on oxides, the gap in r²SCAN with a U missed measured ones by 0.5 eV on average, and was about as often too wide as too narrow.", "r²SCAN+U+rVV10 can choose the wrong magnetic order, or give one to a crystal that really has none."], "caution": "Some of these results are doubtful; see the notes after them.", "structure": {"origin_choice": 2, "cell": {"a": 3.418, "b": 3.759, "c": 8.42}, "sites": [["V", "2a", 0.25, 0.25, 0.1069], ["O", "2b", 0.25, 0.75, 0.0401], ["Br", "2b", 0.25, 0.75, 0.6731]], "relaxed_in": "r²SCAN+U+rVV10 (U = 1 eV on V)", "starting_structure": "a measured one from the Crystallography Open Database"}, "values": {"gap_slope_with_pressure_meV_per_GPa": -12.0, "gap_slope_with_log_volume_eV": 0.4, "least_direct_gap_slope_with_log_volume_eV": 0.14, "log_moment_slope_with_log_volume": 0.05, "hydrostatic_bulk_modulus_GPa": 33.1}, "ground_state": {"method": "r²SCAN+U+rVV10", "program": "dft", "energy_above_hull_meV_per_atom": 0, "band_gap_eV": 1.44, "magnetic_order": "antiferromagnetic"}, "notes_on_the_results": {"notes": ["With 2% less and more volume (steps of 0.02 in ln V), and the shape and atoms relaxed, in the same magnetic order, the pressure changes by +0.76 and −0.56 GPa, which is a bulk modulus of 33.1 GPa. Each 1% of volume changes a by 0.11%, b by 0.08% and c by 0.81%.", "The r²SCAN+U+rVV10 gap changes by −9 meV when squeezed and by +7 meV when stretched, so dE/d ln V is 0.40 eV and dE/dP is −12.0 meV per GPa.", "The least direct gap changes by −4 meV when squeezed and by +2 meV when stretched, so its dE/d ln V is 0.14 eV and its dE/dP is −4.2 meV per GPa.", "The integral of the spin density's size, which is 0.69 μB per atom, changes by −0.12% when squeezed and by +0.10% when stretched, so d ln m/d ln V is 0.05.", "A slope of under 1 eV in the volume is within the method's error, so even its sign is unsure.", "The remaining notes are on the crystal's structure and ground state.", "In its magnetic order, a distortion strains the crystal by up to 0.4%, which is averaged out in the structure that is given."]}, "run_times": {"this_property": ["r²SCAN+U+rVV10 relaxation in a fixed cell, 7 runs (12 atoms, 192 k-points, spin-polarised): from 14 s (1 step) to 38 s (5 steps) on 16 vCPUs (AMD EPYC), summing to 2.7 min.", "r²SCAN+U+rVV10 single point with band energies, 3 runs (12 atoms, 192 k-points, bands at 72 k-points, spin-polarised): 10 to 20 s each on 16 vCPUs (AMD EPYC), summing to 45 s.", "Together these used 55 vCPU-minutes."]}}